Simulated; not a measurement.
{"formula": "SrMg12", "space_group": "I4/mmm", "property": "optical response and colour of a metal", "method": {"name": "r²SCAN", "program": "dft", "known_error": "In our tests on 21 metals, its reflectance near 633 nm missed the measured one by 4 percentage points in the median, but by 19 to 28 in copper, TiN and AuAl₂, and in an earlier test by 38 in VN."}, "notes": ["The spectrum is that of independent particles, without local fields or spin–orbit coupling. The free electrons' damping isn't calculated, but taken as 0.1 eV. The transitions between bands are smeared by 0.1 eV, and their lifetimes, which would smooth peaks and dips, are left out.", "A reflectance is a flat surface's at normal incidence, and the colour is that of its mirror reflection in daylight. They and ε are means over polarisations. The film is free-standing and has that mean ε, and the sunlight is AM1.5G. The sphere is far smaller than the wavelength, and a value for a range is a mean over photon energy.", "The lowest plasmon is taken as the first energy at which ε₁ rises through zero with an ε₂ under 2, or under 5 if that zero is sharp. The strongest peak of energy loss can lie far higher. Over 8 eV ε₁ often grazes zero, so the plasmon can be many eV wide, and another zero could have counted. Its energy hasn't been tested against measurement."], "structure": {"cell": {"a": 10.445, "c": 5.934}, "sites": [["Sr", "2a", 0, 0, 0], ["Mg", "8f", 0.25, 0.25, 0.25], ["Mg", "8i", 0.3547, 0, 0], ["Mg", "8j", 0.2818, 0.5, 0]], "relaxed_in": "r²SCAN", "starting_structure": "a calculated one from the Alexandria database"}, "values": {"unscreened_plasma_energy_of_free_electrons_eV": 4.53, "least_unscreened_plasma_energy_over_polarisations_eV": 4.11, "polarisation_of_plasmon_and_onset": "along c", "lowest_plasmon_eV": 10.57, "interband_onset_eV": null, "reflectance_percent": {"450 nm": 85, "550 nm": 85, "633 nm": 84, "650 nm": 84}, "permittivity_at_633_nm": {"ε1": -26, "ε2": 14}, "interband_ε2": {"0.5 eV": 152, "0.75 eV": 69, "1 eV": 54, "1.25 eV": 49, "1.5 eV": 31, "2 eV": 13, "3 eV": 3.4, "5 eV": 0.8}, "plasmonic_quality_−ε1/ε2_at_633_nm": 1.9, "colour_CIELAB": {"L*": 94, "a*": 0, "b*": 0, "C*": 0}, "sunlight_absorbed_by_an_opaque_piece_percent": 17, "daylight_through_a_10_nm_film_percent": 25, "width_of_hyperbolic_range_eV": 0.0, "absorption_of_a_small_sphere_in_water_um2_per_um3": {"400 to 700 nm": 8.3, "700 to 1350 nm": 2.1}, "mean_interband_ε2_from_800_to_2500_nm": 62}, "ground_state": {"method": "r²SCAN", "program": "dft", "energy_above_hull_meV_per_atom": 6, "magnetic_order": "none"}, "notes_on_the_results": {"notes": ["The free electrons' plasma energy is 4.53 eV (4.1 across c and 5.3 along c). The plasmon is given for light polarised along c, where the crystal conducts best. With the transitions between bands, the lowest plasmon lies at 10.57 eV, where that polarisation's ε₁ rises through zero and ε₂, with the free electrons' part, is 0.08.", "For light polarised along c, the ε₂ of the transitions between bands is already over 1 at 0.3 eV, the lowest energy that is looked at, so no onset is given. But it falls under 1 higher up. Counting only energies below 5 eV, it stays there longest from 4.62 eV, and that stretch lasts up to 20 eV, as far as is looked. A clear window, in which it stays under 1 just above the plasmon, is looked for only where the plasmon lies under 5 eV.", "The absorption of a small sphere of it in water has no strong, clear peak between 0.5 and 5 eV, but rises to 654 μm² per μm³ by 5 eV. The sphere's plasmon needs ε₁ near −3.5 and a small ε₂."]}, "run_times": {"this_property": ["r²SCAN single point with independent-particle optics (13 atoms, 180 k-points, 95 empty bands, k·p interpolation between the k-points): 21 min on 4 vCPUs (AMD EPYC)."]}}